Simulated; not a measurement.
{"formula": "K3FeAs2", "space_group": "Ibam", "property": "Bader charges", "method": {"name": "r²SCAN+rVV10, with Bader's analysis of the density", "program": "our DFT code", "known_error": "In our tests on over 100 crystals, our DFT code's and VASP's mean charges of an element differed by 0.01 e in the median, and by about 0.3 e at most, in perchlorates, where our DFT code's match a calculation with all the electrons."}, "notes": ["A Bader charge is not an oxidation state: in a salt it's usually smaller, and in an alloy it also counts how the atoms share the space.", "Our own script averages the atoms' charges, and gives any maximum of the density on a bond between two like atoms of a non-metal or metalloid to those atoms.", "The remaining notes are on the crystal's structure and ground state.", "r²SCAN puts the magnetic metals Cr, Fe and Co too low in energy beside many of their compounds, so one that has been made can seem unstable, most of all where that element is among its competing phases.", "r²SCAN's large moments can open a gap in a chalcogenide or pnictide of Fe, Co or Ni that is really a metal, as FeSe is, though a real gap may also be over twice as wide.", "r²SCAN+rVV10 can choose the wrong magnetic order, or give one to a crystal that really has none."], "values": {"mean_charges_e": {"K": 0.73, "Fe": 0.68, "As": -1.44}, "mean_basin_volumes_Å3": {"K": 24.3, "Fe": 14.6, "As": 45.1}}, "structure": {"cell": {"a": 7.812, "b": 14.365, "c": 6.332}, "sites": [["K", "4a", 0, 0, 0.25], ["K", "8j", 0.2045, 0.3189, 0], ["Fe", "4b", 0.5, 0, 0.25], ["As", "8j", 0.1764, 0.5915, 0]], "relaxed_in": "r²SCAN+rVV10", "starting_structure": "a calculated one from the Alexandria database"}, "ground_state": {"method": "r²SCAN+rVV10", "program": "our DFT code", "energy_above_hull_meV_per_atom": 32, "magnetic_order": "antiferromagnetic"}, "run_times": {"this_property": ["Our DFT code, r²SCAN+rVV10 single point with Bader charges (24 atoms, 60 k-points, spin-polarised): 61 s on 16 vCPUs (Intel Xeon)."]}}